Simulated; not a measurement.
{"formula": "Ca2Ir3O8", "space_group": "C2/m", "property": "Bader charges", "method": {"name": "r²SCAN, with Bader's analysis of the density", "program": "our DFT code", "known_error": "In our tests on over 100 crystals, our DFT code's and VASP's mean charges of an element differed by 0.01 e in the median, and by about 0.3 e at most, in perchlorates, where our DFT code's match a calculation with all the electrons."}, "notes": ["Sites are numbered by element in the order of the structure's list, and are given only where an element's atoms differ by 0.05 e or more.", "A Bader charge is not an oxidation state: in a salt it's usually smaller, and in an alloy it also counts how the atoms share the space.", "Our own script averages the atoms' charges, and gives any maximum of the density on a bond between two like atoms of a non-metal or metalloid to those atoms.", "The values leave out spin–orbit coupling.", "The remaining notes are on the crystal's structure and ground state.", "The ground state's two gaps alone don't show whether spin–orbit coupling has inverted the bands.", "The magnetic orders were compared without spin–orbit coupling, which is strong on Ir, and can change which is lowest.", "r²SCAN can choose the wrong magnetic order, or give one to a crystal that really has none."], "caution": "The crystal's structure or ground state is in some doubt; see the notes after the results.", "structure": {"cell": {"a": 10.878, "b": 6.293, "c": 5.288, "beta": 111.01}, "sites": [["Ca", "4i", 0.2787, 0, 0.8392], ["Ir", "2a", 0, 0, 0], ["Ir", "4h", 0, 0.2556, 0.5], ["O", "4i", 0.0979, 0, 0.4154], ["O", "4i", 0.4003, 0, 0.5577], ["O", "8j", 0.1051, 0.2216, 0.8951]], "relaxed_in": "r²SCAN", "starting_structure": "a calculated one from the Alexandria database"}, "values": {"mean_charges_e": {"Ca": 1.64, "Ir": 1.72, "O": -1.05}, "charges_of_unlike_sites_e": {"O1": -1.04, "O2": -0.98, "O3": -1.1}, "mean_basin_volumes_Å3": {"Ca": 12.6, "Ir": 13.1, "O": 13.0}}, "ground_state": {"method": "r²SCAN", "program": "our DFT code", "energy_above_hull_meV_per_atom": 55, "magnetic_order": "antiferromagnetic"}, "notes_on_the_results": {"notes": ["The remaining notes are on the crystal's structure and ground state.", "In its magnetic order, a distortion strains the crystal by up to 0.6% and shifts atoms by up to 0.02 Å, which is averaged out in the structure that is given.", "Without a U, the gap in r²SCAN of a compound with moments on an open d shell can be several times too narrow."]}, "run_times": {"this_property": ["Our DFT code, r²SCAN single point with Bader charges (26 atoms, 256 k-points, spin-polarised): 2.4 min on 16 vCPUs (AMD EPYC)."]}}